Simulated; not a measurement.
{"formula": "Ca4GdO(BO3)3", "space_group": "Cm", "property": "vacancy", "of": {"defect": "B vacancy", "site": ["B", "2a", 0.7341, 0, 0.3733], "charge": 0}, "method": {"name": "r²SCAN supercell, relaxed in a fixed cell", "program": "dft", "known_error": "In 25 pure metals the vacancy's energy was 0.3 eV from the measured one on average and up to 1.1 eV off, and five vacancies other than O's in compounds with a gap were 0.2 to 1.1 eV too low; no alloy or metallic compound was checked, and of magnetic compounds only two oxides, whose O vacancies were 0.3 and 0.9 eV too high."}, "notes": ["It is in an antiferromagnetic supercell of 108 atoms that repeats every 9.9 Å.", "In the compound the chemical potential of B is at most its element's, and wherever it is lower, the vacancy costs less by as much.", "Only the neutral defect was calculated, though in a crystal with a gap a charged one may cost less.", "An element's sites are numbered in the order in which the structure lists them.", "The remaining notes are on the crystal's structure and ground state.", "The gap in r²SCAN is typically 20 to 30% too narrow, by our tests.", "r²SCAN can choose the wrong magnetic order, or give one to a crystal that really has none."], "caution": "Some of these results are doubtful; see the notes after them.", "structure": {"cell": {"a": 8.077, "b": 15.998, "c": 3.552, "beta": 101.28}, "sites": [["Ca", "4b", 0, 0.1127, 0], ["Ca", "4b", 0.1227, 0.3175, 0.3293], ["Gd", "2a", 0.3592, 0, 0.6728], ["B", "2a", 0.7341, 0, 0.3733], ["B", "4b", 0.3093, 0.1944, 0.7549], ["O", "2a", 0.1855, 0, 0.0924], ["O", "2a", 0.5599, 0, 0.2765], ["O", "4b", 0.1521, 0.1718, 0.5572], ["O", "4b", 0.3201, 0.4253, 0.4214], ["O", "4b", 0.3279, 0.269, 0.9502], ["O", "4b", 0.4472, 0.1429, 0.7527]], "relaxed_in": "r²SCAN", "starting_structure": "a measured one from the Crystallography Open Database"}, "values": {"formation_energy_with_its_atom_put_in_its_element_eV": 9.49, "the_same_with_no_atom_moved_eV": 11.17, "element_as": "α-rhombohedral B (space group R-3m)", "change_of_net_moment_muB": 1.0}, "ground_state": {"method": "r²SCAN", "program": "dft", "energy_above_hull_meV_per_atom": 0, "magnetic_order": "antiferromagnetic"}, "notes_on_the_results": {"notes": ["Of the sites that DFT relaxed, the cheapest is B1.", "Relaxing moves the nearest atoms: 3 O by between 0.28 Å inwards and 0.17 Å outwards. The distances that shorten by 0.4 Å or more, to under 3.6 Å, are 2 Ca–O from 2.96 to 2.45 Å, 1 Gd–O from 3.20 to 2.65 Å, 1 O–O from 2.39 to 1.37 Å, 1 Gd–O from 3.20 to 2.80 Å, 2 Ca–O from 3.76 to 3.25 Å, 1 Ca–O from 4.40 to 3.28 Å and 2 more, which may include new bonds. One further Ca atom moves by 0.8 Å.", "The crystal's gap in r²SCAN is 4.95 eV, and the vacancy leaves 1.0 empty states in it, about 1.1 eV above the valence band. Its filled levels lie up to about 0.2 eV above the valence band.", "Many real oxides, nitrides and halides trap a hole on one or two anions beside a cation's vacancy, and a functional without exact exchange tends to spread it. So such a vacancy's empty levels may lie much deeper in the gap, and nothing here shows that it is a shallow acceptor.", "A learned potential (PET-OMat) gave DFT its first guess, and found no other low minimum by pushing the atoms around this vacancy. Four further starting structures for DFT, on one of the sites, had a new bond between two of the vacancy's anions, or one anion moved into the empty site. Those gave no clearly lower form. Also relaxed: B1 from a starting structure with an anion in the empty site, 0.07 eV higher (its largest move is Ca's 0.70 Å and its shortest new contact is O–O at 1.37 Å); B1 from the undistorted crystal, 0.57 eV higher (its largest move is O's 0.68 Å, its shortest new contact is O–O at 1.44 Å and its highest filled level lies about 0.9 eV above the valence band). Further sites were relaxed only with that potential, which puts B2 and another B2 higher, though it can misrank them."]}, "run_times": {"this_property": ["The learned potential PET-OMat, relaxations of a supercell with a vacancy (107 atoms, 3 defect positions): 3.9 min on 16 vCPUs (Intel Xeon).", "r²SCAN relaxation in a fixed cell, 7 runs (6 k-points, spin-polarised): from 2.2 min (108 atoms, 7 steps) to 5.6 min (107 atoms, 20 steps) on 16 vCPUs (AMD EPYC), summing to 22 min.", "r²SCAN single point, 5 runs (spin-polarised): from 15 s (36 atoms, 18 k-points) to 3.0 min (107 atoms, 18 k-points) on 16 vCPUs (AMD EPYC), summing to 7.5 min.", "Together these used 8.9 vCPU-hours.", "Its runs, timed or not, include those on the perfect crystal, but not any shared ones behind its element's energy."]}}